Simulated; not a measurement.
{"series": "β-Hydride elimination from OiPr in Hf(OiPr)3Z, in the gas", "what_changes": "the ligand Z, which stays", "about": "These values are gathered from the members' own records, and the series may have further members that aren't given here. A pair of members is compared in the methods that have both. The methods disagree on it if two put it in opposite orders, each by more than any stated margin, and it's otherwise too close to tell if one is within that margin. Signs are counted likewise. A percentage is null where the mean size is within the margin. Agreement between methods doesn't show that they're right.", "quantities": [{"quantity": "the reaction's enthalpy at 298 K, in kJ/mol", "methods_and_checks": ["Single points, in Gaussian bases, on PBE0-D3(BJ) structures, with shared vibrational and spin–orbit terms. CCSD(T) is in a triple-zeta basis, with MP2's correction to quadruple zeta. A member may never have been made. The check that follows covers only the members that are marked as within it. On 16 measured enthalpies of reductive elimination (of H2, CH4, SiH4 or a halogen, mostly from groups 13 and 14), ωB97M-V is off by a mean of 11 kJ/mol (3.7%), and passes the marks that were set beforehand."], "members": [{"member": "HfCp(OiPr)3 (Z = Cp)", "ωB97M-V": 197.9, "PBE0-D3(BJ)": 201.5, "r²SCAN-D4": 202.4, "ωB97M(2)": 201.6}, {"member": "Hf(MeCp)(OiPr)3 (Z = MeCp, methylcyclopentadienyl)", "ωB97M-V": 199.6, "PBE0-D3(BJ)": 201.7, "r²SCAN-D4": 202.5, "ωB97M(2)": 202.8}, {"member": "Hf(OiPr)4 (Z = OiPr, isopropoxo)", "ωB97M-V": 206.0, "PBE0-D3(BJ)": 210.6, "r²SCAN-D4": 209.4, "ωB97M(2)": 210.2}], "agreement": {"margin": 4.0, "all methods": {"on_each_member's_sign": {"agree": 3, "disagree": 0}, "on_each_pair's_order": {"agree": 2, "disagree": 0, "too_close_to_tell": 1}}, "PBE0-D3(BJ) against ωB97M-V": {"on_each_member's_sign": {"agree": 3, "disagree": 0}, "on_each_pair's_order": {"agree": 2, "disagree": 0, "too_close_to_tell": 1}, "mean_difference": 3.43, "mean_absolute_difference_as_percent_of_the_mean_size": 1.7, "mean_absolute_difference_in_changes_between_members_as_percent_of_their_mean_size": 30.9}, "r²SCAN-D4 against ωB97M-V": {"on_each_member's_sign": {"agree": 3, "disagree": 0}, "on_each_pair's_order": {"agree": 2, "disagree": 0, "too_close_to_tell": 1}, "mean_difference": 3.6, "mean_absolute_difference_as_percent_of_the_mean_size": 1.8, "mean_absolute_difference_in_changes_between_members_as_percent_of_their_mean_size": 19.8}, "ωB97M(2) against ωB97M-V": {"on_each_member's_sign": {"agree": 3, "disagree": 0}, "on_each_pair's_order": {"agree": 2, "disagree": 0, "too_close_to_tell": 1}, "mean_difference": 3.7, "mean_absolute_difference_as_percent_of_the_mean_size": 1.8, "mean_absolute_difference_in_changes_between_members_as_percent_of_their_mean_size": 12.3}}}, {"quantity": "the saddle point's enthalpy over the separate reactants at 298 K, in kJ/mol", "methods_and_checks": ["Single points, in Gaussian bases, on PBE0-D3(BJ) structures, with shared vibrational and spin–orbit terms. CCSD(T) is in a triple-zeta basis, with MP2's correction to quadruple zeta. A member may never have been made. The check that follows covers only the members that are marked as within it. A check on 9 measured activation energies (of β-hydride elimination from alkyls of B, Al and Ga, and of the decay of SiH4, Si2H6 and GeH4) missed its marks, as only 5 gave a saddle in PBE0. With ωB97M-V added for such saddles, 9 of the same cases give one, and ωB97M-V is off by a mean of 10 kJ/mol (6.3%), and most on Si2H6, whose saddle lies under its products. Its changes between like molecules are 83% off, and too few are clear for a verdict."], "members": [{"member": "HfCp(OiPr)3 (Z = Cp)", "note": "In enthalpy the saddle lies below the separate products, so parting those takes more than this barrier.", "ωB97M-V": 189.8, "PBE0-D3(BJ)": 199.3, "r²SCAN-D4": 194.2, "ωB97M(2)": 195.2}, {"member": "Hf(MeCp)(OiPr)3 (Z = MeCp, methylcyclopentadienyl)", "note": "In enthalpy the saddle lies below the separate products, so parting those takes more than this barrier.", "ωB97M-V": 187.0, "PBE0-D3(BJ)": 195.6, "r²SCAN-D4": 189.3, "ωB97M(2)": 191.1}, {"member": "Hf(OiPr)4 (Z = OiPr, isopropoxo)", "note": "In enthalpy the saddle lies below the separate products, so parting those takes more than this barrier.", "ωB97M-V": 175.4, "PBE0-D3(BJ)": 184.0, "r²SCAN-D4": 174.8, "ωB97M(2)": 180.4}], "agreement": {"margin": 4.0, "all methods": {"on_each_member's_sign": {"agree": 3, "disagree": 0}, "on_each_pair's_order": {"agree": 2, "disagree": 0, "too_close_to_tell": 1}}, "PBE0-D3(BJ) against ωB97M-V": {"on_each_member's_sign": {"agree": 3, "disagree": 0}, "on_each_pair's_order": {"agree": 2, "disagree": 0, "too_close_to_tell": 1}, "mean_difference": 8.9, "mean_absolute_difference_as_percent_of_the_mean_size": 4.8, "mean_absolute_difference_in_changes_between_members_as_percent_of_their_mean_size": 6.3}, "r²SCAN-D4 against ωB97M-V": {"on_each_member's_sign": {"agree": 3, "disagree": 0}, "on_each_pair's_order": {"agree": 2, "disagree": 0, "too_close_to_tell": 1}, "mean_difference": 2.03, "mean_absolute_difference_as_percent_of_the_mean_size": 1.3, "mean_absolute_difference_in_changes_between_members_as_percent_of_their_mean_size": 34.7}, "ωB97M(2) against ωB97M-V": {"on_each_member's_sign": {"agree": 3, "disagree": 0}, "on_each_pair's_order": {"agree": 2, "disagree": 0, "too_close_to_tell": 1}, "mean_difference": 4.83, "mean_absolute_difference_as_percent_of_the_mean_size": 2.6, "mean_absolute_difference_in_changes_between_members_as_percent_of_their_mean_size": 9.0}}}]}